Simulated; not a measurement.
{"formula": "LaMgSn", "space_group": "Pnma", "property": "Mössbauer parameters", "of": {"nucleus": "119Sn"}, "method": {"name": "r²SCAN", "program": "dft", "known_error": "In our tests its isomer shifts missed 27 measured ones by 0.12 mm/s on average, and its splittings were typically a quarter off, and too large for tin(II)."}, "notes": ["The parameters are for atoms at rest. Velocities are for the γ ray of 23.87 keV. The splitting has the sign of eQVzz, for the excited level's tabulated quadrupole moment Q of −132 mb (Stone, IAEA, INDC(NDS)-0833, 2021).", "The hyperfine field rests on the calculated magnetic order, leaves out its orbital and dipolar parts, and isn't given as a value. At Sb in Pd₂MnSb it was 15% too large (Phys. Rev. C 13, OSTI 7362589).", "The isomer shift is against CaSnO₃ or SnO₂, from the density at the nucleus by a straight line that is fitted to the measured shifts of 27 sites. How well it ranks similar crystals hasn't been tested.", "Spin–orbit coupling is left out, which can move the gradients at and beside Sn. In our tests it moved some heavy elements' by next to nothing, and Bi's in Bi₂Se₃ by over half.", "The gradients are those of the magnetic state, whose order, uneven filling of the orbitals or slight distortion can give a site a gradient or an asymmetry that the structure's symmetry forbids.", "The remaining notes are on the crystal's structure and ground state.", "r²SCAN can give a metal moments that are too large, or that the real one lacks, and can choose the wrong order."], "values": {"sites": {"Sn": {"isomer_shift_mm_per_s": 1.81, "quadrupole_splitting_mm_per_s": -0.97, "Vzz_1e21_V_per_m2": 11.7, "asymmetry": 0.13, "Vzz_axis": "at 55° to its shortest bond (to Mg)", "contact_hyperfine_field_T": null}}}, "structure": {"cell": {"a": 7.966, "b": 4.683, "c": 9.13}, "sites": [["La", "4c", 0.0167, 0.25, 0.1781], ["Mg", "4c", 0.154, 0.25, 0.5659], ["Sn", "4c", 0.2791, 0.25, 0.8848]], "relaxed_in": "r²SCAN", "starting_structure": "a calculated one from the Alexandria database"}, "ground_state": {"method": "r²SCAN", "program": "dft", "energy_above_hull_meV_per_atom": 7, "magnetic_order": "ferromagnetic"}, "notes_on_the_results": {"notes": ["At Sn the calculation gives a contact hyperfine field of −0.7 T, counted as positive along the crystal's net spin moment.", "By Löwdin's projections, Sn's valence shell holds 1.49 s and 3.69 p electrons, of which the p orbital along the axis of Vzz holds 1.21 electrons, and the two across it 1.24 each on average. These counts move charge from anions to cations, so they compare only between sites with like neighbours, and to about 0.03 electron. In our tests an imbalance of under 0.2 electron followed the gradient poorly. In a few test crystals an s electron was worth about +3.6 mm/s of shift, and a p electron −0.4.", "The remaining notes are on the crystal's structure and ground state.", "The crystal lies 7 meV per atom above another structure of this formula, one built by analogy with a form of PrMgSn, in space group I4/mmm."]}, "run_times": {"this_property": ["r²SCAN single point with electric field gradients, 2 runs (12 atoms, spin-polarised): 45 s (270 k-points) and 63 s (540 k-points) on 16 vCPUs (AMD EPYC).", "r²SCAN single point (12 atoms, 256 k-points, spin-polarised): 67 s on 16 vCPUs (AMD EPYC).", "Together these used 47 vCPU-minutes."]}}